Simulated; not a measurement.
{"material": "amorphous Sn₈₀Hf₂₀ oxide", "nominal_atomic_percent": {"Hf": 6.67, "O": 66.67, "Sn": 26.67}, "how_its_cells_were_made": "The learned potential PET-MAD-S 1.6 cooled 6 melts of about 102 atoms (starting temperature 3400 to 3800 K) at 76 to 83 K/ps, with its pressure corrected to DFT's, to 45% of their starting temperature, and then to 300 K in a few ps. VASP, in r²SCAN+rVV10 without spin, then relaxed each glass's atoms and volume at 0 K. Springs kept the hot anions from pairing. So fast a quench leaves more disorder than a real glass has, and the composition may really crystallise or unmix.", "cells": 6, "density": {"method": "The volume that VASP's r²SCAN+rVV10 gave after the learned potential's quench.", "known_error": "It was 4% from the measured density (root mean square) in 45 oxide glasses and dense films.", "g_per_cm3": 7.12}, "thermal_conductivity": {"method": "Calculated by the harmonic theory of Allen and Feldman, in r²SCAN+rVV10 without spin, by our plane-wave PAW DFT code. That relaxed each cell's atoms again at its volume, to 0.003 eV/Å, and found its force constants by perturbation theory, at 500 eV and Γ. They were interpolated to 4×4×4 wavevectors, with the long-ranged forces of the Born charges. A mode's diffusivity sums its couplings to the others by the heat flux, and we gave that sum's delta function a Gaussian's standard deviation of 1.1 meV, which is four spacings of the lower half of the modes. The modes have Bose–Einstein statistics, and the structure is frozen at every temperature. Anharmonicity, the long free paths of sound waves, any electrons' heat and a film's interfaces are left out.", "known_error": "It usually reads low, and it failed its check on films. For about 55 bulk oxide glasses at room temperature, it gave a median 0.8 of the measured value, and 0.65 to 1.1 for eight in ten. About a quarter of those were measured as diffusivities, which we multiplied by our own heat capacities. For 19 oxide and nitride films the median was 0.8 too, but that range was 0.5 to 1.6, and it predicted the changes between one laboratory's films no better than assuming none. In–Zn and In–Ga–Zn oxides read 0.45 to 0.75, and no oxide of Hf or Zr could be checked. Other temperatures are nearly unchecked, and the cold values can be much lower still, as Si₃N₄'s was at 100 K.", "numerical_tests": "In tests on three to fourteen oxide cells each, other k-points, a higher cutoff or HSE06 moved the value at 300 K by under 2%. Twice the atoms moved Al₂O₃'s by 2%, and SiO₂'s by −1 ± 8%. VASP's force constants, with our own sum, agreed within 3% in two cells.", "at_300_k_w_per_m_k": 0.806, "its_standard_error_over_the_cells": 0.02, "by_cell_at_300_k_w_per_m_k": {"1": 0.822, "2": 0.857, "3": 0.798, "4": 0.772, "5": 0.835, "6": 0.751}, "thermal_diffusivity_at_300_k_mm2_per_s": 0.327, "by_temperature_w_per_m_k": {"100 K": 0.418, "150 K": 0.566, "200 K": 0.674, "250 K": 0.751, "300 K": 0.806, "400 K": 0.875, "500 K": 0.913, "600 K": 0.936}}, "minimum_thermal_conductivity": {"method": "Cahill and Pohl's formula, for comparison, with the speeds of sound from Voigt's averages of VASP's r²SCAN+rVV10 elastic constants. For those a learned potential proposed how the ions follow a strain.", "known_error": "For about 75 oxides and nitrides, the value at 300 K was a median 1.0 times the measured one, and 0.7 to 1.6 for eight in ten. Such cells' Young's moduli average about a fifth under the measured ones, so the speeds are probably a tenth low.", "longitudinal_and_transverse_speeds_km_per_s": [5.14, 2.72], "at_300_k_w_per_m_k": 0.96, "at_high_temperature_w_per_m_k": 1.1}, "thermodynamics": {"method": "Our harmonic sums over the same r²SCAN+rVV10 modes of our DFT code, at constant volume.", "known_error": "They weren't checked against measurements. They leave out anharmonicity, expansion, the glass transition and the configurational entropy.", "heat_capacity_j_per_g_k": {"100 K": 0.143, "150 K": 0.215, "200 K": 0.272, "250 K": 0.314, "300 K": 0.346, "400 K": 0.386, "500 K": 0.409, "600 K": 0.423}, "vibrational_entropy_at_300_k_j_per_k_and_mole_of_atoms": 19.7, "zero_point_energy_mev_per_atom": 68.8}, "vibrations": {"method": "Our sums over the same harmonic r²SCAN+rVV10 modes and Allen–Feldman diffusivities of our DFT code, with the cells pooled. A participation ratio is 1 where all atoms share a mode's energy equally.", "known_error": "They weren't checked against measurements. In four cells of various glasses, VASP's wavenumbers agreed within about 5 cm⁻¹ (root mean square). So small a cell describes the lowest band poorly, and overstates a localised mode's participation ratio.", "columns": ["per cent of the modes", "their mean diffusivity in mm²/s", "per cent of the conductivity at 300 K", "their mean participation ratio at Γ", "per cent of the infrared intensity at Γ, by the Born charges of every cell"], "by_wavenumber_per_cm": {"0 to 50": [1.4, 0.945, 5.5, 0.16, 0.1], "50 to 100": [7.2, 0.507, 14.7, 0.25, 0.9], "100 to 150": [9.9, 0.425, 16.5, 0.29, 1.6], "150 to 200": [9.4, 0.382, 13.7, 0.35, 3.5], "200 to 250": [9.4, 0.308, 10.7, 0.38, 6.6], "250 to 300": [8.0, 0.253, 7.1, 0.37, 9.1], "300 to 350": [6.4, 0.241, 5.2, 0.33, 10.0], "350 to 400": [5.6, 0.219, 3.8, 0.27, 9.2], "400 to 450": [6.1, 0.252, 4.5, 0.28, 12.6], "450 to 500": [6.9, 0.27, 5.0, 0.29, 10.2], "500 to 550": [6.0, 0.264, 3.9, 0.27, 10.4], "550 to 600": [5.5, 0.268, 3.3, 0.26, 8.7], "600 to 650": [5.0, 0.258, 2.6, 0.24, 5.9], "650 to 700": [4.9, 0.239, 2.1, 0.21, 5.2], "700 to 750": [4.0, 0.176, 1.1, 0.17, 2.6], "750 to 800": [3.0, 0.099, 0.4, 0.1, 1.9], "800 to 850": [1.3, 0.036, 0.1, 0.04, 1.0], "850 to 900": [0.3, 0.036, 0.0, 0.02, 0.5]}}, "dielectric_response": {"method": "Perturbation theory in r²SCAN+rVV10 by our DFT code, on a shifted 2×2×2 mesh, with the ions' part from the harmonic modes at Γ. One soft mode can dominate that part in a cell, so these are medians over every cell.", "known_error": "These weren't themselves checked against measurements. In 356 oxide cells both constants were a median 2% above those of a method in VASP, whose static constant erred by about 25% against measured oxides. That one was 1.6 to 1.8 times too high for five of nine films with much La or Zr, and only 0.4 to 0.6 of the four highest measured constants, those of Nb₂O₅, SrTa₂O₆, LaLuO₃ and a bismuth borate.", "electronic_dielectric_constant": 4.27, "static_dielectric_constant": 15.1, "mean_born_charges_e": {"Hf": 4.92, "O": -2.15, "Sn": 4.15}}, "run_times": ["r²SCAN+rVV10 relaxation, perturbation theory with a field and Allen–Feldman sums in our DFT code, 6 runs (99 to 102 atoms): 634 to 759 s each on 16 vCPUs (AMD EPYC)."]}